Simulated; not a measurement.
{"material": "amorphous SiO₂/largely crystalline HfO₂ with an oxide layer of 75% Ac and 25% Pb", "family": "dipole layers between amorphous silica and largely crystalline hafnia", "design": {"dopant": "Pb", "codopant": "Ac", "share": 75}, "added_cations_1e14_per_cm2": {"Ac": 5.44, "Pb": 1.81}, "method": "Learned potentials made this structure. NEP89 quenched the two films, and PET-MAD relaxed them, and then, with every mass set to 25 u, melted the middle of the stack at 5000 K, held it at 3200 K for 4.5 ps, cooled it to 1400 K in 9 ps and then to 100 K, and relaxed it. r²SCAN at 500 eV (PAW, Γ point, dipole correction) then relaxed it for up to 12 steps, towards 0.12 eV/Å. Atoms tagged 0 stayed where the potentials put them, and those tagged 2 moved as one body. The undoped stacks' and crystalline oxides' values were calculated beforehand in the DFT code, with the same PAW files. A threshold shift is the vacuum step of a blank, which is the same stack with a layer of HfO₂, less this stack's.", "check_against_measurements": "This method missed its check: for six elements, differences between mean shifts were 0.32 V off, where 0.25 was allowed and predicting no change gives 0.44. That supports a large change's direction, and not its size. The other quantities are unchecked. No measured shift was compared for Ac. No measured shift was compared for Pb.", "limits": "There is no silicon channel, gate metal or fixed charge, and the layer was put at the interface by hand. The potentials have no explicit long-range electrostatics. PET-MAD's energies favour large dipoles more than r²SCAN's do, so it probably exaggerates differences between layers. The slab's free faces can set its gap. The melt's height is fixed by an assumed volume for each oxide, which the added thickness mostly repeats.", "note": "This is one small glass. Its step scatters from glass to glass by 0.6 to 1.2 V, depending on the layer, so only the mean of many is a prediction. A state's shares are as the DFT code divides it among the atoms, and another division would give other shares.", "zero_of_the_shifts": "The blank only adds HfO₂ to HfO₂, which should shift nothing, yet its vacuum step lies 0.26 ± 0.05 V from that of the stack with no layer, for an unknown cause. So the zero of these shifts is unsure by about that much, and those from the blank were mostly more negative than the measured ones.", "threshold_shift_of_all_cells_V": {"mean": -0.815, "standard_error": 0.072, "cells": 127, "mean_from_the_stack_with_no_layer": -0.549}, "r2SCAN": {"vacuum_step_hafnia_less_silica_eV": 0.606, "slab_gap_eV": 3.215, "highest_filled_state_shares": {"O": 0.77, "Si": 0.0, "Hf": 0.01, "Ac": 0.03, "Pb": 0.19}, "lowest_empty_state_shares": {"O": 0.69, "Si": 0.24, "Hf": 0.01, "Ac": 0.04, "Pb": 0.02}, "threshold_shift_V": -2.021, "largest_force_left_eV_per_angstrom": 0.101, "dopants": {"Ac": {"effective_coordination_number": 5.49, "oxygen_bond_angstrom": 2.504, "share_of_its_oxygens_on_Si": 0.39, "share_of_its_oxygens_on_Hf": 0.57}, "Pb": {"effective_coordination_number": 3.37, "oxygen_bond_angstrom": 2.358, "share_of_its_oxygens_on_Si": 0.0, "share_of_its_oxygens_on_Hf": 0.57}}, "Si_O_Si_bridges": 44, "oxygens_on_one_Si": 8, "O_O_bonds": 0}, "structure_from_the_learned_potentials": {"cell_angstrom": [10.5, 10.5, 30.0], "elements": "O O O O O Si Si O Si Si Si O Si Si O O O Si O Si Si O O Si Si Si O O O O O Si O O O O O O O O Si O O O Si O O O O O O O O Si O O O Si Si O Si Si Si O Si O Si O O O O O Hf O O O Hf O Hf O O O O O O O Hf O O O Hf Hf O O O O Hf O O O O O O Hf Hf O Hf O Hf O O Hf O O Hf Hf O O Hf O Hf O Hf O Hf O Hf O O Hf O Hf O O Hf O O O O O O O Hf Hf Ac O O O O Ac O O O O Ac Pb O O Ac Ac O Pb Ac", "tags": "1010110000001111001011010011000100110011101000010101110010110100101101102112222212121122122122212121111111122221112221122112111222121212212112111111111111111111111", "positions_angstrom": [[9.594, 7.357, 11.302], [6.463, 9.793, 5.357], [10.139, 5.001, 12.756], [7.145, 3.904, 5.738], [7.681, 5.692, 12.415], [9.296, 0.788, 9.131], [5.062, 9.721, 6.195], [4.737, 3.018, 6.281], [2.286, 0.317, 6.274], [1.471, 7.931, 7.543], [6.609, 5.971, 8.63], [3.157, 4.156, 8.011], [3.294, 5.343, 12.06], [9.237, 5.762, 11.676], [1.558, 8.214, 9.174], [2.942, 4.025, 12.954], [5.326, 6.929, 8.255], [5.747, 4.28, 6.472], [4.983, 5.293, 12.0], [3.699, 2.698, 7.47], [9.985, 8.98, 11.374], [4.433, 1.67, 11.208], [3.79, 0.089, 5.638], [4.459, 1.052, 12.715], [8.681, 3.822, 6.305], [6.807, 9.943, 8.624], [9.668, 9.969, 10.079], [3.754, 8.616, 10.838], [4.597, 8.189, 6.085], [6.177, 4.528, 8.023], [0.676, 4.201, 8.649], [3.511, 1.566, 9.908], [8.748, 3.639, 7.925], [8.982, 10.395, 5.418], [2.723, 6.65, 12.803], [6.766, 6.051, 10.187], [1.889, 9.407, 6.986], [8.011, 6.479, 7.909], [9.76, 2.2, 9.863], [7.666, 0.771, 9.049], [2.182, 4.15, 9.327], [4.516, 2.015, 8.689], [9.073, 1.651, 13.178], [9.978, 0.842, 7.634], [9.97, 1.032, 6.018], [5.452, 10.163, 7.734], [8.366, 7.775, 5.595], [2.301, 2.672, 10.057], [2.732, 6.909, 7.291], [1.158, 9.141, 11.493], [0.962, 0.732, 5.41], [0.431, 0.307, 14.296], [2.681, 0.159, 9.796], [9.342, 0.222, 13.948], [9.45, 2.54, 5.658], [2.49, 1.681, 7.148], [5.935, 7.717, 12.075], [7.912, 9.303, 5.936], [5.292, 8.987, 11.296], [6.274, 9.295, 10.03], [9.066, 6.73, 6.649], [6.278, 6.199, 11.694], [4.341, 6.862, 6.946], [4.889, 5.607, 6.041], [2.308, 9.139, 10.275], [9.337, 5.275, 5.968], [9.712, 3.726, 9.213], [5.24, 10.119, 12.459], [0.046, 7.358, 6.98], [2.645, 5.18, 10.508], [9.218, 4.791, 10.344], [7.828, 9.237, 7.569], [9.667, 9.366, 23.103], [3.557, 2.408, 20.602], [3.091, 8.199, 16.086], [0.279, 0.616, 22.824], [6.998, 7.615, 24.194], [5.847, 2.366, 24.633], [4.407, 2.364, 23.114], [3.039, 9.357, 24.576], [9.532, 9.304, 20.92], [0.594, 5.866, 24.639], [2.778, 3.761, 18.549], [5.847, 5.869, 24.633], [8.511, 3.689, 15.775], [3.722, 2.306, 16.593], [6.999, 4.116, 24.199], [3.037, 5.86, 24.587], [4.33, 9.401, 20.991], [0.28, 4.114, 22.827], [9.664, 2.366, 23.106], [3.241, 7.616, 20.549], [3.002, 0.614, 22.628], [5.527, 4.114, 22.818], [3.038, 2.356, 24.592], [9.421, 7.697, 18.527], [9.665, 5.866, 23.102], [3.412, 5.285, 15.599], [0.595, 2.363, 24.643], [1.512, 3.215, 15.02], [7.401, 0.103, 19.307], [9.457, 0.915, 17.945], [6.718, 7.923, 19.964], [7.634, 0.417, 17.185], [7.064, 3.947, 17.2], [2.958, 0.755, 13.219], [8.641, 7.526, 20.399], [5.528, 7.612, 22.808], [4.41, 5.862, 23.113], [3.004, 7.602, 22.628], [8.286, 2.37, 24.571], [5.804, 6.012, 19.419], [0.526, 3.898, 19.918], [4.319, 5.779, 20.917], [1.747, 7.611, 24.213], [1.745, 4.111, 24.219], [8.255, 4.116, 22.614], [2.044, 9.029, 19.8], [4.356, 2.478, 18.474], [8.254, 0.62, 22.614], [6.996, 0.616, 24.197], [9.823, 5.991, 21.035], [2.76, 0.416, 20.453], [8.286, 9.366, 24.564], [2.376, 4.302, 20.404], [4.185, 0.474, 18.935], [9.456, 0.59, 19.969], [3.002, 4.104, 22.635], [0.596, 9.364, 24.641], [4.412, 9.362, 23.105], [8.332, 0.098, 15.204], [1.747, 0.612, 24.215], [6.595, 5.95, 17.505], [0.283, 7.616, 22.819], [9.028, 4.214, 20.424], [5.847, 9.366, 24.627], [8.287, 5.87, 24.566], [0.973, 0.971, 19.828], [8.257, 7.614, 22.612], [9.216, 2.281, 20.974], [8.65, 3.848, 18.496], [5.525, 0.616, 22.812], [3.886, 3.441, 15.05], [5.69, 9.463, 19.155], [1.364, 7.657, 17.837], [6.319, 9.402, 17.267], [1.991, 6.235, 19.811], [0.432, 7.875, 15.406], [5.176, 2.098, 13.702], [2.079, 9.008, 14.151], [4.458, 7.612, 18.871], [0.302, 5.528, 16.927], [7.5, 5.603, 20.303], [5.614, 3.995, 18.842], [0.423, 3.163, 17.515], [4.949, 7.004, 15.869], [9.297, 9.536, 12.736], [5.817, 4.037, 15.431], [1.182, 5.623, 14.657], [7.41, 3.294, 13.81], [6.437, 1.981, 17.333], [8.862, 6.889, 16.55], [1.034, 2.31, 12.93]]}, "structure_after_r2SCAN": {"cell_angstrom": [10.5, 10.5, 30.0], "elements": "O O O O O Si Si O Si Si Si O Si Si O O O Si O Si Si O O Si Si Si O O O O O Si O O O O O O O O Si O O O Si O O O O O O O O Si O O O Si Si O Si Si Si O Si O Si O O O O O Hf O O O Hf O Hf O O O O O O O Hf O O O Hf Hf O O O O Hf O O O O O O Hf Hf O Hf O Hf O O Hf O O Hf Hf O O Hf O Hf O Hf O Hf O Hf O O Hf O Hf O O Hf O O O O O O O Hf Hf Ac O O O O Ac O O O O Ac Pb O O Ac Ac O Pb Ac", "tags": "1010110000001111001011010011000100110011101000010101110010110100101101102112222212121122122122212121111111122221112221122112111222121212212112111111111111111111111", "positions_angstrom": [[9.659, 7.271, 11.144], [6.463, 9.793, 5.357], [10.236, 4.919, 12.624], [7.145, 3.904, 5.738], [7.757, 5.673, 12.377], [9.31, 0.76, 9.139], [5.062, 9.721, 6.195], [4.737, 3.018, 6.281], [2.286, 0.317, 6.274], [1.471, 7.931, 7.543], [6.609, 5.971, 8.63], [3.157, 4.156, 8.011], [3.383, 5.301, 12.008], [9.294, 5.717, 11.621], [1.569, 8.195, 9.152], [3.013, 3.963, 12.835], [5.326, 6.929, 8.255], [5.747, 4.28, 6.472], [5.07, 5.212, 11.926], [3.699, 2.698, 7.47], [10.032, 8.881, 11.28], [4.54, 1.547, 11.087], [3.79, 0.089, 5.638], [4.485, 0.96, 12.604], [8.681, 3.822, 6.305], [6.807, 9.943, 8.624], [9.717, 9.914, 10.001], [3.802, 8.602, 10.747], [4.597, 8.189, 6.085], [6.177, 4.528, 8.023], [0.676, 4.201, 8.649], [3.51, 1.524, 9.884], [8.748, 3.639, 7.925], [8.982, 10.395, 5.418], [2.864, 6.626, 12.732], [6.816, 6.053, 10.166], [1.889, 9.407, 6.986], [8.011, 6.479, 7.909], [9.778, 2.178, 9.844], [7.677, 0.761, 9.042], [2.191, 4.145, 9.329], [4.516, 2.015, 8.689], [9.074, 1.475, 12.894], [9.978, 0.842, 7.634], [9.97, 1.032, 6.018], [5.452, 10.163, 7.734], [8.366, 7.775, 5.595], [2.318, 2.653, 10.044], [2.732, 6.909, 7.291], [1.19, 9.082, 11.448], [0.962, 0.732, 5.41], [0.419, 0.243, 14.157], [2.651, 0.137, 9.734], [9.355, 0.106, 13.749], [9.45, 2.54, 5.658], [2.49, 1.681, 7.148], [5.968, 7.667, 12.042], [7.912, 9.303, 5.936], [5.329, 8.926, 11.264], [6.317, 9.237, 9.996], [9.066, 6.73, 6.649], [6.343, 6.159, 11.683], [4.341, 6.862, 6.946], [4.889, 5.607, 6.041], [2.337, 9.114, 10.254], [9.337, 5.275, 5.968], [9.72, 3.701, 9.204], [5.299, 10.045, 12.423], [0.046, 7.358, 6.98], [2.696, 5.188, 10.456], [9.176, 4.759, 10.285], [7.828, 9.237, 7.569], [10.007, 8.918, 22.795], [3.853, 1.968, 20.292], [3.164, 8.04, 16.023], [0.62, 0.168, 22.516], [7.339, 7.167, 23.886], [6.187, 1.918, 24.325], [4.748, 1.916, 22.806], [3.379, 8.909, 24.268], [9.842, 8.857, 20.63], [0.935, 5.418, 24.331], [3.014, 3.305, 18.254], [6.188, 5.421, 24.325], [8.668, 3.262, 15.522], [3.909, 1.885, 16.312], [7.34, 3.668, 23.891], [3.378, 5.412, 24.279], [4.646, 8.954, 20.688], [0.621, 3.666, 22.519], [10.005, 1.918, 22.798], [3.55, 7.164, 20.24], [3.342, 0.166, 22.32], [5.868, 3.666, 22.509], [3.379, 1.908, 24.284], [9.504, 7.418, 18.233], [10.006, 5.418, 22.794], [3.539, 5.081, 15.583], [0.936, 1.915, 24.335], [1.728, 3.011, 14.896], [7.636, -0.291, 19.103], [9.676, 0.478, 17.674], [6.954, 7.506, 19.77], [7.822, 0.067, 16.964], [7.291, 3.56, 16.973], [2.956, 0.674, 12.977], [8.881, 7.094, 20.136], [5.869, 7.164, 22.5], [4.75, 5.414, 22.805], [3.345, 7.154, 22.32], [8.626, 1.921, 24.263], [6.12, 5.582, 19.17], [0.798, 3.483, 19.636], [4.627, 5.357, 20.64], [2.088, 7.163, 23.904], [2.086, 3.663, 23.911], [8.595, 3.668, 22.306], [2.316, 8.589, 19.614], [4.615, 2.033, 18.168], [8.595, 0.172, 22.306], [7.336, 0.168, 23.889], [10.126, 5.581, 20.718], [3.031, -0.018, 20.16], [8.627, 8.918, 24.256], [2.655, 3.862, 20.084], [4.441, 0.026, 18.642], [9.718, 0.147, 19.696], [3.343, 3.655, 22.327], [0.937, 8.915, 24.332], [4.752, 8.914, 22.797], [8.334, -0.082, 14.966], [2.088, 0.164, 23.907], [7.032, 5.556, 17.344], [0.623, 7.168, 22.51], [9.325, 3.776, 20.152], [6.188, 8.918, 24.318], [8.627, 5.422, 24.258], [1.248, 0.522, 19.517], [8.598, 7.166, 22.303], [9.548, 1.84, 20.692], [8.854, 3.338, 18.282], [5.866, 0.168, 22.504], [3.972, 3.253, 14.955], [5.975, 9.053, 18.932], [1.418, 7.314, 17.679], [6.587, 8.998, 17.029], [2.305, 5.799, 19.511], [0.512, 7.717, 15.212], [5.193, 2.009, 13.563], [2.168, 8.982, 14.156], [4.763, 7.162, 18.521], [0.307, 5.227, 16.707], [7.787, 5.175, 20.09], [5.796, 3.633, 18.559], [0.605, 2.763, 17.225], [5.008, 6.86, 15.95], [9.301, 9.366, 12.617], [5.957, 3.789, 15.325], [1.339, 5.49, 14.552], [7.452, 3.153, 13.583], [6.594, 1.593, 17.157], [8.904, 6.651, 16.243], [1.041, 2.243, 12.806]]}, "run_times": ["melt and quench of 2 cells with the learned potential PET-MAD, 64 runs (163 atoms): 2,033 to 6,212 s each on 4 vCPUs (AMD EPYC, Intel Xeon).", "r²SCAN relaxation, 128 runs (163 atoms): 341 to 1,994 s each on 16 vCPUs (AMD EPYC, Intel Xeon).", "HSE06 single point, 4 runs (163 atoms): 802 to 1,280 s each on 16 vCPUs (AMD EPYC, Intel Xeon)."]}